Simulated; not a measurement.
{"formula": "BaPbGeS4", "space_group": "P2_1/m", "property": "band gap", "method": {"name": "HSE06, without phonons or spin–orbit coupling, but for the values that name the coupling", "program": "dft", "known_error": "In our tests on 56 compounds of Tl, Pb or Bi, HSE06 without spin–orbit coupling missed the measured gap by 0.5 eV on average, and was usually too wide."}, "notes": ["HSE06's band edges were sought on its k-mesh, at points where the ground state's bands lie at or near their edges, and where its own levels pointed to a narrower gap. So a place that symmetry doesn't fix is usually taken from those bands, and is only rough.", "The change that spin–orbit coupling makes to the gap is from HSE06 made self-consistent with it.", "In our tests on 16 gaps under 4 eV, HSE06 with the coupling was 0.2 eV narrower than measured on average, and it can be 1 eV narrower in an ionic crystal.", "Coordinates of k are in the reciprocal axes of the conventional cell."], "structure": {"cell": {"a": 6.718, "b": 6.726, "c": 8.548, "beta": 108.72}, "sites": [["Ba", "2e", 0.2212, 0.25, 0.431], ["Pb", "2e", 0.27, 0.25, 0.9581], ["Ge", "2e", 0.7146, 0.25, 0.804], ["S", "2e", 0.9061, 0.25, 0.0677], ["S", "2e", 0.9117, 0.25, 0.6397], ["S", "4f", 0.4979, 0.0076, 0.2521]], "relaxed_in": "r²SCAN+rVV10", "starting_structure": "a calculated one from the Alexandria database"}, "values": {"band_gap_eV": 3.18, "gap_type": "indirect", "valence_top_at": "near k = (0.11, 0.29, 0.44)", "conduction_bottom_at": "zone-boundary point k = (0.5, 0, −0.5)", "least_direct_gap_eV": 3.21, "least_direct_gap_at": "zone-boundary point k = (0.5, 0, −0.5)", "band_gap_with_spin_orbit_eV": 2.96, "least_direct_gap_with_spin_orbit_eV": 3.01}, "ground_state": {"method": "r²SCAN+rVV10", "program": "dft", "energy_above_hull_meV_per_atom": 0, "band_gap_eV": 2.65, "band_gap_with_spin_orbit_eV": 2.47, "magnetic_order": "none"}, "run_times": {"this_property": ["HSE06 single point with band energies, 2 runs (14 atoms): 18 s (12 k-points, bands at 2 k-points) and 33 s (24 k-points, bands at 8 k-points) on 16 vCPUs (Intel Xeon).", "HSE06+SOC single point with band energies (14 atoms, 12 k-points, bands at 2 k-points): 2.2 min on 16 vCPUs (Intel Xeon).", "Together these used 49 vCPU-minutes."]}}